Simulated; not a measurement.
{"formula": "Ca2Ag4Ga5", "space_group": "Immm", "property": "optical response and colour of a metal", "method": {"name": "r²SCAN", "program": "dft", "known_error": "In our tests on 21 metals, its reflectance near 633 nm missed the measured one by 4 percentage points in the median, but by 19 to 28 in copper, TiN and AuAl₂, and in an earlier test by 38 in VN."}, "notes": ["The spectrum is that of independent particles, without local fields or spin–orbit coupling. The free electrons' damping isn't calculated, but taken as 0.1 eV. The transitions between bands are smeared by 0.1 eV, and their lifetimes, which would smooth peaks and dips, are left out.", "A reflectance is a flat surface's at normal incidence, and the colour is that of its mirror reflection in daylight. They and ε are means over polarisations. The film is free-standing and has that mean ε, and the sunlight is AM1.5G. The sphere is far smaller than the wavelength, and a value for a range is a mean over photon energy.", "r²SCAN puts the filled d bands of Ag too high, so any transitions from them begin too low, in a true metal by some tenths of an eV.", "The lowest plasmon is taken as the first energy at which ε₁ rises through zero with an ε₂ under 2, or under 5 if that zero is sharp. The strongest peak of energy loss can lie far higher. Over 8 eV ε₁ often grazes zero, so the plasmon can be many eV wide, and another zero could have counted. Its energy hasn't been tested against measurement."], "caution": "The crystal's structure or ground state is in some doubt; see the notes after the results.", "structure": {"cell": {"a": 5.348, "b": 9.282, "c": 8.88}, "sites": [["Ca", "4i", 0, 0, 0.2368], ["Ag", "8l", 0, 0.3346, 0.2488], ["Ga", "2b", 0, 0.5, 0.5], ["Ga", "8n", 0.2525, 0.2714, 0]], "relaxed_in": "r²SCAN", "starting_structure": "a calculated one from the Alexandria database"}, "values": {"unscreened_plasma_energy_of_free_electrons_eV": 4.4, "least_unscreened_plasma_energy_over_polarisations_eV": 3.05, "polarisation_of_plasmon_and_onset": "along a", "lowest_plasmon_eV": 11.55, "interband_onset_eV": null, "reflectance_percent": {"450 nm": 60, "550 nm": 62, "633 nm": 64, "650 nm": 64}, "permittivity_at_633_nm": {"ε1": -10, "ε2": 19}, "interband_ε2": {"0.5 eV": 72, "0.75 eV": 64, "1 eV": 44, "1.25 eV": 36, "1.5 eV": 27, "2 eV": 18, "3 eV": 10, "5 eV": 4.8}, "plasmonic_quality_−ε1/ε2_at_633_nm": 0.54, "colour_CIELAB": {"L*": 83, "a*": -1, "b*": 2, "C*": 2}, "sunlight_absorbed_by_an_opaque_piece_percent": 34, "daylight_through_a_10_nm_film_percent": 25, "width_of_hyperbolic_range_eV": 0.0, "absorption_of_a_small_sphere_in_water_um2_per_um3": {"400 to 700 nm": 17, "700 to 1350 nm": 4.2}, "mean_interband_ε2_from_800_to_2500_nm": 48}, "ground_state": {"method": "r²SCAN", "program": "dft", "energy_above_hull_meV_per_atom": 106, "magnetic_order": "none"}, "notes_on_the_results": {"notes": ["The free electrons' plasma energy is 4.40 eV (5.3 along a, 3.1 along b and 4.5 along c). The plasmon is given for light polarised along a, where the crystal conducts best. With the transitions between bands, the lowest plasmon lies at 11.55 eV, where that polarisation's ε₁ rises through zero and ε₂, with the free electrons' part, is 0.82.", "For light polarised along a, the ε₂ of the transitions between bands is already over 1 at 0.3 eV, the lowest energy that is looked at, so no onset is given. A clear window, in which it stays under 1 just above the plasmon, is looked for only where the plasmon lies under 5 eV.", "At 633 nm, by axis, ε is −18 + 17i along a, −1.4 + 15i along b and −10 + 24i along c. Depending on the polarisation, it reflects 75% along a, 51% along b and 66% along c, a contrast of 25 points by the unrounded values.", "The absorption of a small sphere of it in water has no strong, clear peak between 0.5 and 5 eV, but rises to 111 μm² per μm³ by 5 eV. The sphere's plasmon needs ε₁ near −3.5 and a small ε₂.", "From 0.42 eV to 0.93 eV, ε₁ is negative for one polarisation and positive for another, and that is the widest of several such stretches. But to count as hyperbolic it has to be larger in size than ε₂ in both, and no such range is 0.05 eV wide. Within that stretch it comes nearest at 0.72 eV, where ε is −29 + 96i along a, 13 + 47i along b and −33 + 63i along c.", "The remaining notes are on the crystal's structure and ground state.", "The crystal's relaxation moved far from the starting structure."]}, "run_times": {"this_property": ["r²SCAN single point with independent-particle optics (11 atoms, 288 k-points, 144-point k-mesh for the optics, 156 bands, k·p interpolation between the k-points): 3.5 min on 4 vCPUs (Intel Xeon)."]}}